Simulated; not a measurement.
{"formula": "Sr3LaMn2Ti2O12", "space_group": "R-3m", "property": "effective masses", "method": {"name": "r²SCAN+U without spin–orbit coupling or phonons, as the bare bands' conductivity masses, averaged over each edge's carriers at 300 K", "program": "The DFT code and BoltzTraP2 26.3.1", "known_error": "We have no test on magnets, whose masses depend strongly on the functional and the U."}, "notes": ["A carrier's mass is the harmonic mean over directions.", "The distance to the next band is the least at one k-point, among the states within 0.1 eV of the edge.", "The masses are averaged over magnetic domains.", "The moments are held in their order, which a real crystal may have lost at 300 K. Another order, even of nearly the same energy, can halve or double a heavy mass.", "These masses can depend strongly on the U, and with the same U two codes differed by a quarter in one of our tests. Real carriers in such a crystal may hop as small polarons, which are left out.", "The remaining notes are on the crystal's structure and ground state.", "In our tests on oxides, the gap in r²SCAN with a U missed measured ones by 0.5 eV on average, and was about as often too wide as too narrow.", "r²SCAN+U can choose the wrong magnetic order, or give one to a crystal that really has none."], "caution": "The crystal's structure or ground state is in some doubt; see the notes after the results.", "values": {"electron_mass_mₑ": 2.0, "electron_masses_by_direction_mₑ": {"in the ab plane": 2.0, "along c": 2.0}, "electron_density_of_states_mass_mₑ": 6.3, "effective_density_of_conduction_states_at_300_K_per_cm3": 3.9e+20, "distance_to_the_next_conduction_band_of_its_spin_eV": 0.0, "hole_mass_mₑ": 1.2, "hole_masses_by_direction_mₑ": {"in the ab plane": 1.2, "along c": 1.2}, "hole_density_of_states_mass_mₑ": 4.3, "effective_density_of_valence_states_at_300_K_per_cm3": 2.2e+20, "distance_to_the_next_valence_band_of_its_spin_eV": 0.98}, "structure": {"cell": {"a": 5.497, "c": 26.894}, "sites": [["Sr", "3a", 0, 0, 0], ["Sr", "6c", 0, 0, 0.2489], ["La", "3b", 0, 0, 0.5], ["Mn", "6c", 0, 0, 0.1254], ["Ti", "6c", 0, 0, 0.3753], ["O", "9d", 0.5, 0, 0.5], ["O", "9e", 0.5, 0, 0], ["O", "18h", 0.1646, 0.8354, 0.5817]], "relaxed_in": "r²SCAN+U (U = 1.7 eV on Mn and 1.4 eV on Ti)", "starting_structure": "a calculated one from the Alexandria database"}, "ground_state": {"method": "r²SCAN+U", "program": "dft", "energy_above_hull_meV_per_atom": 16, "magnetic_order": "antiferromagnetic"}, "notes_on_the_results": {"notes": ["The magnetic cell is twice as large as the crystal's primitive cell. That folds the bands, so the next band can be the same one, brought from another wavevector.", "The remaining notes are on the crystal's structure and ground state.", "Another structure of this formula, one from the Materials Project in space group P1, lies 5 meV per atom below the crystal.", "In its magnetic order, a distortion strains the crystal by up to 1.5% and shifts atoms by up to 0.10 Å, which is averaged out in the structure that is given."]}, "run_times": {"this_property": ["r²SCAN+U single point with band energies, 6 runs (40 atoms, 105 k-points, spin-polarised): from 59 s (bands at 39 k-points) to 3.3 min (bands at 320 k-points) on 16 vCPUs (AMD EPYC), summing to 15 min.", "BoltzTraP2, band interpolation and Boltzmann transport (40 atoms, 8 bands, 820 irreducible k-points): 19 s on 4 vCPUs (AMD EPYC).", "Together these used 4.1 vCPU-hours."]}}